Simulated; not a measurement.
{"formula": "Ca7In10", "space_group": "R-3m", "property": "optical response and colour of a metal", "method": {"name": "r²SCAN", "program": "dft", "known_error": "In our tests on 21 metals, its reflectance near 633 nm missed the measured one by 4 percentage points in the median, but by 19 to 28 in copper, TiN and AuAl₂, and in an earlier test by 38 in VN."}, "notes": ["The spectrum is that of independent particles, without local fields or spin–orbit coupling. The free electrons' damping isn't calculated, but taken as 0.1 eV. The transitions between bands are smeared by 0.1 eV, and their lifetimes, which would smooth peaks and dips, are left out.", "A reflectance is a flat surface's at normal incidence, and the colour is that of its mirror reflection in daylight. They and ε are means over polarisations. The film is free-standing and has that mean ε, and the sunlight is AM1.5G. The sphere is far smaller than the wavelength, and a value for a range is a mean over photon energy.", "The lowest plasmon is taken as the first energy at which ε₁ rises through zero with an ε₂ under 2, or under 5 if that zero is sharp. The strongest peak of energy loss can lie far higher. Over 8 eV ε₁ often grazes zero, so the plasmon can be many eV wide, and another zero could have counted. Its energy hasn't been tested against measurement."], "caution": "The crystal's structure or ground state is in some doubt; see the notes after the results.", "values": {"unscreened_plasma_energy_of_free_electrons_eV": 2.77, "least_unscreened_plasma_energy_over_polarisations_eV": 2.61, "polarisation_of_plasmon_and_onset": "none, as they are those of the mean ε", "lowest_plasmon_eV": 10.94, "interband_onset_eV": null, "reflectance_percent": {"450 nm": 58, "550 nm": 61, "633 nm": 61, "650 nm": 61}, "permittivity_at_633_nm": {"ε1": -5.8, "ε2": 22}, "interband_ε2": {"0.5 eV": 68, "0.75 eV": 52, "1 eV": 41, "1.25 eV": 33, "1.5 eV": 27, "2 eV": 22, "3 eV": 11, "5 eV": 4.4}, "plasmonic_quality_−ε1/ε2_at_633_nm": 0.26, "colour_CIELAB": {"L*": 82, "a*": 0, "b*": 2, "C*": 2}, "sunlight_absorbed_by_an_opaque_piece_percent": 38, "daylight_through_a_10_nm_film_percent": 23, "width_of_hyperbolic_range_eV": 0.0, "absorption_of_a_small_sphere_in_water_um2_per_um3": {"400 to 700 nm": 17, "700 to 1350 nm": 4.8}, "mean_interband_ε2_from_800_to_2500_nm": 43}, "structure": {"cell": {"a": 5.962, "c": 48.33}, "sites": [["Ca", "3a", 0, 0, 0], ["Ca", "6c", 0, 0, 0.1406], ["Ca", "6c", 0, 0, 0.3728], ["Ca", "6c", 0, 0, 0.4475], ["In", "6c", 0, 0, 0.205], ["In", "6c", 0, 0, 0.3085], ["In", "18h", 0.163, 0.837, 0.924]], "relaxed_in": "r²SCAN", "starting_structure": "a guess, made by putting other elements into a known structure and scaling its cell"}, "ground_state": {"method": "r²SCAN", "program": "dft", "energy_above_hull_meV_per_atom": 129, "magnetic_order": "none"}, "notes_on_the_results": {"notes": ["The free electrons' plasma energy is 2.77 eV (2.8 across c and 2.6 along c). The mean ε₁ first rises through zero at 0.58 eV, but with an ε₂ of 66 that is too damped to count as a plasmon. The lowest zero that is sharp, or has little loss, is the plasmon at 10.94 eV.", "The mean ε₂ of the transitions between bands is already over 1 at 0.3 eV, the lowest energy that is looked at, so no onset is given. A clear window, in which it stays under 1 just above the plasmon, is looked for only where the plasmon lies under 5 eV.", "At 633 nm, depending on the polarisation, it reflects 62% across c and 58% along c, a contrast of 4 points.", "The absorption of a small sphere of it in water has no strong, clear peak between 0.5 and 5 eV, but rises to 117 μm² per μm³ by 5 eV. The sphere's plasmon needs ε₁ near −3.5 and a small ε₂.", "From 0.83 eV to 1.21 eV, ε₁ is negative for one polarisation and positive for another, and that is the widest of several such stretches. But to count as hyperbolic it has to be larger in size than ε₂ in both, and no such range is 0.05 eV wide. Within that stretch it comes nearest at 1.09 eV, where ε is −9.2 + 42i across c and 8.3 + 35i along c.", "The remaining notes are on the crystal's structure and ground state.", "The crystal's relaxation moved far from the starting structure."]}, "run_times": {"this_property": ["r²SCAN single point with independent-particle optics (17 atoms, 128 k-points, 270 bands, k·p interpolation between the k-points): 5.0 min on 4 vCPUs (Intel Xeon)."]}}